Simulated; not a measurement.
{"what": "The least recoil energy that knocks F off a surface, as in sputtering and in the ion step of plasma atomic layer etching", "surface": "amorphous HfO₂ with 6.7 OH per nm², then modified (OH replaced by F: 4 in the cell, or 3.3 per nm²)", "kick": "It's given to the F atom, along the outward normal.", "series": "Other records change the material, its ending, the modifier, its coverage, the kicked atoms or the angle.", "method": "Born–Oppenheimer molecular dynamics in plane-wave PAW DFT, with r²SCAN in VASP, a cutoff of 400 eV and no dipole correction. It has Γ alone, Gaussian smearing of 0.08 eV, whose free energy it follows, and the PAW files F, H, Hf_pv and O.", "search": "The kicked atoms are given one common velocity, and the rest start still, at 0 K. Velocity Verlet moves them on VASP's forces, with no thermostat and a time step that keeps each move under about 0.1 Å. As bonds stretch, the electrons are solved again from spin-polarised starts, and a lower state is taken. A trial near the threshold then goes back to about where that state became the lower. The energy that it still gains is added to the outward motion of the kicked atoms and their ligands. A trial ends once the leading atom has turned back, or has come clear, with whatever it carries, by 2.5 Å more than the covalent radii's sum and at least 4 Å, or by 0.8 Å less once it's over the whole slab and pulled by under 0.2 eV/Å. One that does neither in 1.6 ps or 700 steps, or that nears the slab's next image, counts as not leaving. One that is clear counts as leaving if it has energy to spare. That is its kinetic energy along the normal, less the binding that remains and the numerical drift of the total energy, of which a hot molecule, or one with atoms that weren't kicked, is charged only its rise's share. The binding comes from the slab and the fragment calculated apart, each neutral and as it stands. Kicks are tried until one that takes it off and one that doesn't lie within 6%. That assumes that a stronger kick never does less, which can fail where the atom runs into others or can take them with it. Where that seemed likely, a weaker kick was tried too.", "limits": "This is one site and one direction, and counts only the first flight. What leaves is taken to be neutral, and the electrons stay in their lowest state that was found. Their total spin is free to change, which a real flight may be too quick for, and would then cost more. There are no vibrations, which would spread the threshold, and no spin–orbit coupling, which would lower it for a heavy open-shell atom. It isn't the ion energy at which sputtering begins, since an ion passes on only part of its energy, and that has to be turned outwards.", "check_against_measurements": "Three thresholds in r²SCAN were checked against electron-beam damage. A threshold's largest part is the energy to free an atom, which was checked by 24 elements' cohesive energies, without zero-point or spin–orbit terms. In r²SCAN those are a mean of 0.36 eV (6%) off, and the differences between elements 0.51 eV (25%), of which 94% have the right sign. The three thresholds meet the marks that were set beforehand, and those differences miss theirs, of 20%. Neither check has a surface of this sort, so it's unchecked.", "slab": "Hf₂₈F₄H₁₀O₅₉, over 119 Å². The slab was cut from a glass that the learned potential PET-MAD-S 1.6 quenched from the melt, and that r²SCAN+rVV10 relaxed to zero stress. Its lower part is held, and carries three split water molecules. That potential placed the water, and annealed the slab, and r²SCAN+rVV10 then chose among several forms. Of the surface before its modification: This is one patch of 1.2 nm² of one glass, whose sites differ from each other and from other patches'. The modified layer is the lowest, in r²SCAN+rVV10 in our DFT code, of those that learned potentials proposed after 5,168 trial structures. A plasma leaves a layer that is less ordered, and often thicker. Its lattice is r²SCAN+rVV10's, from our DFT code. Its free atoms were relaxed in r²SCAN in VASP, to a largest force of 0.02 eV/Å.", "threshold_in_r²SCAN": {"eV": 9.63, "between_eV": [9.414, 9.932], "found": "where the spare energy vanishes, by interpolation", "the_F_leaves_just_above_it_as": "F", "ratio_to_the_frozen_removal_energy": 1.26}, "doubts": ["Some of these results are doubtful; see the notes after them."], "the_kicked_atoms": {"about": "In r²SCAN, before the kick. Bonds are judged by distance, up to 1.25 times the covalent radii's sum, but none is counted between a compound's cations, and only one for an H on a non-metal. Bader's charges scatter by about 0.1 e between like atoms.", "kicked_mass_Da": 19.0, "depth_of_the_F_under_the_highest_atom_Å": 1.93, "bonds_to_the_rest_Å": {"F–Hf": [2.09, 2.1]}, "Bader_charges_e": {"the_kicked_F": -0.76, "mean_of_the_atoms_that_hold_it": {"Hf": 2.68}}, "the_slab's_gap_on_these_k_points_eV": 4.35}, "frozen_removal_energy": {"about": "The energy to take the kicked atoms far away with every atom frozen, theirs and the slab's, as single points on the r²SCAN structure. The slab and the free atoms are each neutral, and each the lowest that a few starting spins led to. The other methods start from r²SCAN's electronic states, and only rVV10 has long-range dispersion. Nothing relaxes, so it's more than a desorption energy.", "eV": {"r²SCAN": 7.63, "r²SCAN+rVV10": 7.7, "PBEsol": 7.83, "RPBE": 7.05, "HSE06": 7.39}, "the_methods": "agree that it costs energy", "spread_eV": 0.77, "spread_%_of_r²SCAN's": 10.1, "moments_in_r²SCAN_μB": {"free F": 1, "the slab that is left": 1.0}}, "trials_in_r²SCAN": [{"kick_eV": 9.414, "outcome": "F comes clear, but would fall back", "after_fs": 77, "steps_calculated": 66, "highest_rise_Å": 4.56, "kinetic_energy_along_the_normal_eV": 1.48, "binding_that_remains_eV": 1.67, "spare_eV": -0.31, "gained_by_changes_of_spin_state_eV": 0.03, "drift_of_the_total_energy_%_of_the_kick": 1.3}, {"kick_eV": 9.932, "outcome": "F leaves", "after_fs": 69, "steps_calculated": 54, "highest_rise_Å": 4.52, "kinetic_energy_along_the_normal_eV": 2.09, "binding_that_remains_eV": 1.56, "spare_eV": 0.44, "gained_by_changes_of_spin_state_eV": 0.01, "drift_of_the_total_energy_%_of_the_kick": 1.0}, {"kick_eV": 10.98, "outcome": "F leaves", "after_fs": 62, "steps_calculated": 52, "highest_rise_Å": 4.63, "kinetic_energy_along_the_normal_eV": 3.25, "binding_that_remains_eV": 1.45, "spare_eV": 1.68, "gained_by_changes_of_spin_state_eV": 0.02, "drift_of_the_total_energy_%_of_the_kick": 1.0}], "the_slowest_flight_that_left": {"about": "In r²SCAN, after the kick of 9.932 eV. The rise, the kinetic energy and the pull are along the normal, for the centre of mass of the kicked atoms with any ligands that hung on them, less any that have broken away. Their moment is that within the PAW spheres, which hold only part of it.", "columns": ["fs", "rise_Å", "kinetic_energy_eV", "the_cell's_potential_energy_eV", "pull_back_eV_per_Å", "moment_μB"], "rows": [[5.42, 0.54, 9.36, 0.6, 2.04, 0.0], [11.14, 1.08, 7.87, 2.06, 3.35, 0.0], [16.38, 1.52, 6.34, 3.47, 3.36, 0.0], [23.51, 2.05, 4.78, 4.8, 2.48, 0.0], [31.67, 2.58, 3.7, 5.64, 1.68, 0.0], [39.13, 3.02, 3.07, 6.19, 1.29, 0.0], [48.13, 3.5, 2.62, 6.7, 0.76, 0.28], [58.63, 4.03, 2.3, 7.08, 0.56, 0.33], [69.13, 4.52, 2.09, 7.29, 0.34, 0.36]], "hardest_pull_eV_per_Å": 3.47, "at_a_rise_of_Å": 1.25, "as_F_comes_clear": {"angle_from_the_normal_deg": 8, "kinetic_energy_of_its_sideways_motion_eV": 0.05, "kinetic_energy_of_the_slab_eV": 0.6, "largest_move_of_an_atom_of_the_slab_Å": 0.79}}, "least_energy_of_a_particle_that_could_give_the_kick": {"about": "By the kinematics of one elastic head-on collision, from the r²SCAN threshold. They hold only for one direct hit from behind the atom, as by an electron that has crossed a thin foil, and aren't thresholds for a plasma's ions.", "an_ion_eV": {"He": 16.7, "Ne": 9.64, "Ar": 11.0, "Kr": 16.0, "Xe": 21.8}, "an_electron_keV": 77.5}, "tests_of_the_method": {"The frozen removal energy in r²SCAN on a shifted 2×2 mesh": {"eV": 7.63, "difference_eV": 0.01, "difference_%": 0.1}}, "structure": {"about": "In Å, with atoms counted from 0.", "cell": [[11.045, 0.0, 0.0], [-0.301, 10.819, 0.0], [0.0, 0.0, 27.0]], "symbols": ["O", "O", "O", "Hf", "Hf", "O", "O", "O", "Hf", "O", "Hf", "Hf", "O", "O", "O", "O", "O", "Hf", "O", "Hf", "Hf", "O", "O", "O", "O", "O", "O", "Hf", "O", "O", "Hf", "O", "Hf", "Hf", "O", "Hf", "O", "O", "O", "Hf", "O", "H", "H", "O", "H", "H", "O", "H", "H", "O", "O", "O", "O", "O", "Hf", "Hf", "O", "O", "O", "O", "O", "O", "Hf", "Hf", "O", "Hf", "O", "O", "O", "Hf", "O", "O", "O", "O", "O", "Hf", "F", "H", "H", "Hf", "O", "O", "Hf", "Hf", "O", "O", "O", "O", "Hf", "Hf", "O", "Hf", "O", "O", "H", "F", "F", "Hf", "O", "F", "H"], "positions": [[4.261, 1.958, 4.916], [9.528, 8.735, 4.066], [10.165, 4.413, 4.75], [1.026, 4.792, 4.981], [-0.088, 9.996, 4.558], [4.146, 7.474, 2.655], [6.901, 8.256, 4.61], [1.971, 3.436, 3.627], [3.057, 7.979, 4.209], [5.046, 4.194, 6.951], [2.333, 1.742, 4.914], [5.618, 2.347, 6.356], [9.872, 0.572, 5.287], [7.57, 2.533, 5.751], [1.544, 9.102, 3.87], [0.983, 5.385, 6.872], [2.018, 6.307, 4.3], [8.725, 8.243, 5.782], [9.403, 6.454, 6.39], [8.717, 4.309, 6.109], [5.617, 9.168, 6.042], [10.53, 9.066, 6.431], [4.279, 2.08, 8.061], [5.564, 0.263, 6.567], [1.72, 0.124, 5.932], [3.958, 7.954, 6.117], [6.887, 7.56, 6.973], [8.797, 1.012, 6.78], [7.66, 9.826, 6.836], [9.74, 2.813, 7.216], [-0.152, 6.857, 7.828], [7.726, 4.499, 7.956], [0.732, 10.249, 7.7], [0.517, 3.438, 7.92], [1.548, 3.061, 6.13], [6.206, 5.764, 7.69], [1.466, 8.172, 7.661], [6.846, 1.814, 8.203], [5.192, 9.052, 8.168], [3.387, 7.977, 8.179], [6.962, 5.309, 5.578], [6.879, 6.044, 4.958], [6.892, 8.544, 3.691], [1.034, 0.885, 3.479], [0.503, 1.544, 3.021], [2.618, 3.776, 3.006], [4.565, 9.685, 4.312], [4.377, 10.627, 4.22], [3.936, 6.808, 2.0], [4.2, 6.138, 8.382], [9.348, 8.107, 8.713], [10.043, 0.168, 8.219], [10.303, 5.032, 8.615], [2.85, 10.205, 8.526], [5.155, 0.314, 8.629], [7.335, 8.745, 8.743], [1.042, 1.479, 8.361], [0.022, 3.13, 10.197], [0.296, 6.905, 9.954], [6.699, 6.941, 9.398], [0.466, 9.86, 9.788], [6.637, 10.52, 9.47], [10.851, 1.038, 10.004], [10.239, 5.13, 10.597], [8.93, 1.669, 10.121], [2.331, 10.239, 10.614], [2.143, 4.025, 9.119], [7.908, 8.943, 10.767], [2.825, 8.137, 10.204], [9.913, 8.529, 10.689], [1.674, 1.256, 11.091], [9.654, 10.537, 11.399], [0.776, 5.038, 11.776], [9.04, 6.693, 11.265], [0.305, 8.077, 12.209], [1.878, 6.812, 11.394], [2.394, 9.59, 12.456], [2.849, 7.427, 13.965], [0.571, 8.729, 12.873], [4.117, 3.96, 8.901], [5.964, 4.492, 9.739], [3.929, 2.867, 10.695], [7.566, 3.062, 9.526], [4.211, 5.157, 13.048], [4.461, 0.243, 10.627], [8.396, 4.325, 10.931], [6.657, 1.967, 10.968], [5.872, 6.05, 12.461], [7.125, 5.915, 11.016], [7.94, 0.171, 11.114], [6.276, 11.043, 12.684], [1.958, 3.372, 11.111], [3.227, 5.312, 11.228], [2.889, 6.836, 13.205], [2.559, 13.585, 13.693], [5.418, 3.441, 13.025], [4.249, 5.303, 14.96], [4.991, 1.692, 11.963], [2.453, 14.329, 13.079], [4.048, 1.08, 13.561], [6.038, 10.372, 13.335]], "held_atoms": [0, 1, 2, 3, 4, 5, 6, 7, 8, 9, 10, 11, 12, 13, 14, 15, 16, 17, 18, 19, 20, 21, 22, 23, 24, 25, 26, 27, 28, 29, 30, 31, 32, 33, 34, 35, 36, 37, 38, 39, 40, 41, 42, 43, 44, 45, 46, 47, 48], "kicked_atoms": [95], "direction_of_the_kick": [0, 0, 1], "moves_of_over_0.2_Å_by_the_end_of_the_trial_at_9.932_eV": {"O 86": [0.03, 0.12, 0.16], "O 87": [0.1, -0.4, 0.08], "H 94": [0.22, 0.01, 0.27], "F 95": [-0.28, -0.22, 4.52], "F 96": [-0.34, 0.71, 0.0], "O 98": [0.37, -0.16, 0.09]}}, "notes_on_the_results": {"doubts": ["At 9.414 eV much binding remained where the trajectory stopped, 1.67 eV (18% of the kick). That usually means that the fragment still shares charge with the slab, which r²SCAN exaggerates. Any further loss to the slab is neglected.", "At 9.932 eV much binding remained where the trajectory stopped, 1.56 eV (16% of the kick). That usually means that the fragment still shares charge with the slab, which r²SCAN exaggerates. Any further loss to the slab is neglected."]}, "run_times": ["r²SCAN relaxation in VASP (101 atoms): 1,825 s on 32 vCPUs (AMD EPYC).", "single point in VASP (r²SCAN), 7 runs (100 to 101 atoms): 197 to 739 s each on 32 vCPUs (AMD EPYC, Intel Xeon).", "single points of a free atom or molecule in VASP, in several spin states (r²SCAN) (1 atoms): 45 s on 16 vCPUs (AMD EPYC).", "a leg of a r²SCAN trajectory in VASP, 6 runs (101 atoms): 2,495 to 5,093 s each on 32 vCPUs (AMD EPYC, Intel Xeon).", "single points in VASP (r²SCAN, r²SCAN+rVV10, PBEsol, RPBE), 2 runs (100 to 101 atoms): 143 to 274 s each on 32 vCPUs (AMD EPYC).", "single points of a free atom or molecule in VASP, in several spin states (r²SCAN, r²SCAN+rVV10, PBEsol, RPBE) (1 atoms): 59 s on 16 vCPUs (AMD EPYC).", "r²SCAN single point in VASP, with Bader's charges by critic2 (101 atoms): 213 s on 32 vCPUs (AMD EPYC).", "single points in VASP (r²SCAN, HSE06), 2 runs (100 to 101 atoms): 1,075 to 1,552 s each on 32 vCPUs (AMD EPYC, Intel Xeon).", "single points of a free atom or molecule in VASP, in several spin states (r²SCAN, HSE06) (1 atoms): 47 s on 16 vCPUs (AMD EPYC)."]}